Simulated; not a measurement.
{"title": "Selective deposition: H₂ [hydrogen] on what MoO₂Br₂ [dibromodioxomolybdenum] leaves on amorphous HfO₂ with 6.7 OH per nm²", "notation": "A star marks what is bound to the surface. ·H marks a molecule or ligand that has taken up a hydrogen. ·H₂ marks one that has taken up two. Where an atom is called the face's, it may be the fragment's.", "series": [{"series": "Selective deposition: H₂ [hydrogen] on what MoO₂Br₂ [dibromodioxomolybdenum] leaves on each surface", "what_changes": "the surface"}, {"series": "Selective deposition: H₂ [hydrogen] on what each precursor leaves on amorphous HfO₂ with 6.7 OH per nm²", "what_changes": "the precursor"}, {"series": "Selective deposition: each co-reactant on what MoO₂Br₂ [dibromodioxomolybdenum] leaves on amorphous HfO₂ with 6.7 OH per nm²", "what_changes": "the co-reactant"}], "method": {"slab": "The slab was cut from a glass that the learned potential PET-MAD-S 1.6 quenched from the melt, and that r²SCAN+rVV10 relaxed to zero stress. Its lower part is held, and carries three split water molecules. That potential placed the water, and annealed the slab, and r²SCAN+rVV10 then chose among several forms. It carries the product of the fastest first reaction that was found, O–H* + MoO₂Br₂ → O–MoO₂Br* + HBr. For this record DFT relaxed all but the 49 held atoms of the slab's 108 (Hf₂₈MoH₁₃O₆₅Br), in a periodic cell of 11.05 by 10.82 Å at 92° (1.19 nm²) that is 30 Å high.", "dft": "Plane-wave PAW DFT, with a cutoff of 540 eV (around which the plane waves fade out), the Γ point alone, Gaussian smearing of 0.01 eV and a dipole correction. Each gas is one molecule in a box, at the same cutoff. Structures were converged on r²SCAN+rVV10's own forces, to 0.03 eV/Å unless a doubt says otherwise, by our optimiser, in which a learned potential only chooses the next point. Each energy is then a single point with a search for lower electronic states, magnetic ones included. The values in HSE06-D3(BJ), optB88-vdW, rev-vdW-DF2 and ωB97M-V are such single points on r²SCAN+rVV10's structures, and not those methods' own minima or saddles.", "search_for_poses": "The bound state is the lowest unreacted one that the searches for reactions met, so only places near the reacting sites were tried.", "search_for_reactions": "The sorts of reaction were chosen by rule, from the molecule's groups and the face's sites. Each was searched with the potential PET-MAD (PET-MAD-S 1.6, learned from r²SCAN without spin), with D3(BJ) added, from many docked starts at a few sites of each kind, by climbing from half-made bonds and by driving them. A second search with a learned potential proposed further paths. DFT followed the likeliest paths of the likeliest sorts, going by their tops and by how firmly their products are held. A product is its own path's, and a lower one may lie at another site. A saddle has a negative curvature in DFT, and was followed down on both sides. No barrier was searched for between the gas, the bound state and a path's own start. A lower path, or another reaction altogether, may exist.", "warnings": "The optimiser's points go through the program's interface for dynamics, which can warn of a trajectory's energy whenever the search jumps to an unrelated structure. A real change of electronic state at a given structure shows against its single point, and is then listed as a doubt.", "states": "All of these are r²SCAN+rVV10's, unless a key names another method. An atom's number is its place in the cell, and a bonded neighbour is any atom within about 1.3 times the sum of the covalent radii, which at a saddle can be a mere contact. Energies count from the surface before the step, with any arriving gas far away. An imaginary wavenumber is from DFT's curvature along a direction that the optimiser's model gave, so its size is a lower limit. A slab's gap and edges are those of the whole thin slab at its k-points, surface states and underside included, so they aren't the material's own. Where a molecule has no bound empty level, its LUMO is a state of its box. The dipole is the whole cell's, and is positive where its positive end is on top. Lists of vibrations hold the other atoms still, and so can give a smaller imaginary one. Positions are those of the molecule and the atoms that hold it, with the vacuum along +z."}, "known_errors": ["This method's transition states missed our check against measurements: r²SCAN+rVV10 put 18 of 19, mostly of small molecules on silicon and metals, lower against the gas than experiments do, and was off by 0.38 eV on average (76% of their mean size, or 3.7 decades in a rate at 250 °C), and rev-vdW-DF2 by 0.30 eV (59%). A second check judged r²SCAN+rVV10's mean errors by pass marks that we fixed beforehand. Its measurements are mostly of small molecules, and its desorptions mostly of weakly bound ones, near 200 K. The 55 free-energy barriers to desorption from metals were 22% off, mostly too high, which passes, but is no better than guessing one value for all (rev-vdW-DF2 was 30% off, mostly too low, and misses). Without Au and Ag r²SCAN+rVV10's error is 32%, which would miss. The 31 on bare oxides and graphite were 18% off, which passes (rev-vdW-DF2 was 29% off, and misses). The 20 prefactors of desorption were 1.5 decades off, mostly too high, which only just passes, but is no better than guessing one value for all. The 16 free-energy barriers to a first reaction on metals were 26% off, mostly too low, which misses (rev-vdW-DF2 was 26% off, mostly too low, and misses). The 14 free-energy barriers to a layer's decomposition on metals were 51% off, mostly too high, which misses, and is no better than guessing one value for all (rev-vdW-DF2 was 50% off, and misses). The worst was four times too high, in a perfect layer that left its fragments no free site, and 3 more layers gave no value. The 10 chances that a precursor reacts at a collision were 4.2 decades off, too high in 8, which misses, and is no better than guessing one value for all (rev-vdW-DF2 was 4.0 decades off, too high in 8, and misses). About half of those references are our estimates from the dose that saturates a face, whereas the calculation is for its best site. The 12 chances that H₂ or CH₄ reacts at a collision with a metal were 1.6 decades off, too high in 12, which passes (rev-vdW-DF2 was 1.0 decades off, too high in 10, and passes). The 43 full layers' densities were 27% off, which misses. On metals the outcome was right for 42 of 43 molecules that react on heating, and 18 of 27 that leave whole, which misses. Another 5 of its slowest cases hadn't ended. No rate was checked for a precursor of Mo, Ru or Hf, on a native oxide, or for any precursor on a layer.", "In r²SCAN+rVV10, 39 bound states moved by 0.02 eV on average (1% of the binding), and by 0.2 eV at most. The tops of 34 fastest reactions moved by 0.11 eV (11% of the barrier): four were lower by 0.1 to 0.5 eV, and three were higher, the worst by 0.8 and 1.2 eV. Once a slower reaction's top fell by 0.5 eV, which made it the fastest. Both searches share their potentials and their rules for sites, so they can miss the same path.", "Outside the rates, energies are electronic ones, extrapolated to no smearing, with no zero-point, thermal or entropy terms and no spin–orbit coupling. They hold for this slab and coverage, and the slab's size wasn't varied for this case.", "The face is one ideal slab, without steps, defects or impurities other than any that its description names, and it carries one such molecule in each cell.", "These are calculated steps on ideal slabs, and no forecast of whether or where a film grows, even where the methods agree. A rule that we built on such steps called 22 of 50 published cases of selective deposition rightly (44%), where always saying “no selectivity” gets 25."], "doubts": ["This is one patch of 1.2 nm² of one glass, whose sites differ from each other and from other patches'.", "Some of these results are doubtful; see the notes after them."], "binding": {"value": {"quantity": "adsorption energy, which is negative where it binds. With its sign turned it's the barrier to desorption, if none lies in the way of adsorption", "eV": {"r²SCAN+rVV10": -0.13, "HSE06-D3(BJ)": -0.15, "optB88-vdW": -0.15, "rev-vdW-DF2": -0.11, "ωB97M-V": -0.16}, "agreement": "The slab's 5 methods with dispersion agree on the sign, and span 0.05 eV, or 38% of r²SCAN+rVV10's value."}, "held_by": "no bond or hydrogen bond, going by distances", "shortest_distances_Å": {"its H to the face's Hf": 2.93}, "states": {"the surface alone": {"bonded_neighbours_Å": {"Hf73": "O59 1.96, O63 2.04, O76 2.07, O77 2.11, O66 2.21, O67 2.26"}, "bader_charges_e": {"Hf73": 2.68}, "gap_eV": {"r²SCAN+rVV10": 2.83, "HSE06-D3(BJ)": 3.85}, "band_edges_from_the_vacuum_eV": {"r²SCAN+rVV10": {"highest_filled": -6.74, "lowest_empty": -3.91}, "HSE06-D3(BJ)": {"highest_filled": -7.43, "lowest_empty": -3.57}}, "dipole_e_Å": -0.25}, "the free molecule": {"bonded_neighbours_Å": {"H109": "H110 0.74", "H110": "H109 0.74"}, "bader_charges_e": {"H109": 0.0, "H110": 0.0}, "homo_lumo_gap_eV": {"r²SCAN+rVV10": 10.91, "HSE06-D3(BJ)": 11.49}}, "the bound molecule": {"bonded_neighbours_Å": {"Hf73": "O59 1.96, O63 2.04, O76 2.07, O77 2.11, O66 2.21, O67 2.27", "H109": "H110 0.75", "H110": "H109 0.75"}, "bader_charges_e": {"Hf73": 2.68, "H109": -0.01, "H110": 0.01, "sum over the atoms from the gas": 0.0}, "gap_eV": {"r²SCAN+rVV10": 2.8, "HSE06-D3(BJ)": 3.82}, "dipole_e_Å": -0.23}}, "vibrations": {"method": "r²SCAN+rVV10, harmonic, with imaginary wavenumbers written as negative", "moving_atoms": "H2", "zero_point_energy_less_the_reactants_eV": 0.06, "wavenumbers_per_cm": [4337, 447, 224, 196, 135, 98]}, "positions_Å": "O59 7.29 -11.20 13.53; O63 9.15 -9.10 14.23; O66 6.85 -8.94 15.07; O67 8.55 -12.89 14.88; Hf73 8.22 -10.66 15.17; O76 10.23 -11.11 15.39; O77 6.88 -10.78 16.79; H109 9.43 -9.05 17.37; H110 9.04 -8.53 17.00"}, "reactions": [{"sort": "transfer of its hydrogen to the fragment's Br", "equation": "MoO₂Br* + H₂ → MoHO₂* + HBr", "reacting_bonds": {"where_the_path's_search_began": "at the grafted Mo, with the molecule's hydrogen going straight to the Br", "bonds_to_form": ["H110–Br108", "Mo105–H109"], "bonds_to_break": ["H109–H110"], "bonds_free_to_break_or_stay": ["Mo105–Br108"]}, "outcome": "One saddle was found on the path.", "values": [{"quantity": "barrier, from the bound molecule to the highest saddle", "eV": {"r²SCAN+rVV10": 1.21, "HSE06-D3(BJ)": 1.22, "optB88-vdW": 1.18, "rev-vdW-DF2": 1.12, "ωB97M-V": 1.47}, "agreement": "The slab's 5 methods with dispersion span 0.35 eV, or 29% of r²SCAN+rVV10's value."}, {"quantity": "energy of the highest saddle, from the reactants apart", "eV": {"r²SCAN+rVV10": 1.08, "HSE06-D3(BJ)": 1.07, "optB88-vdW": 1.04, "rev-vdW-DF2": 1.01, "ωB97M-V": 1.31}, "agreement": "The slab's 5 methods with dispersion agree on the sign, and span 0.30 eV, or 28% of r²SCAN+rVV10's value."}, {"quantity": "reaction energy with all the products on the surface, from the reactants apart", "eV": {"r²SCAN+rVV10": 1.02, "HSE06-D3(BJ)": 0.98, "optB88-vdW": 0.99, "rev-vdW-DF2": 0.96, "ωB97M-V": 1.26}, "agreement": "The slab's 5 methods with dispersion agree on the sign, and span 0.30 eV, or 29% of r²SCAN+rVV10's value."}, {"quantity": "reaction energy with the by-product in the gas, from the reactants apart", "eV": {"r²SCAN+rVV10": 1.48, "HSE06-D3(BJ)": 1.4, "optB88-vdW": 1.44, "rev-vdW-DF2": 1.36, "ωB97M-V": 1.33}, "agreement": "The slab's 5 methods with dispersion agree on the sign, and span 0.15 eV, or 10% of r²SCAN+rVV10's value."}, {"quantity": "desorption energy of the by-product, which includes the surface's relaxation afterwards, with no barrier searched for", "eV": {"r²SCAN+rVV10": 0.46, "HSE06-D3(BJ)": 0.42, "optB88-vdW": 0.45, "rev-vdW-DF2": 0.4, "ωB97M-V": 0.06}, "agreement": "The slab's 5 methods with dispersion agree on the sign, and span 0.40 eV, or 87% of r²SCAN+rVV10's value."}], "notes": ["HSE06-D3(BJ)'s values are less sure, since the program warned of the surface after the step (dispersion reference change)."], "states": [{"state": "the path's start", "is": "a minimum", "energy_eV": -0.11, "lengths_Å": {"H110–Br108": 5.17, "Mo105–H109": 3.54, "H109–H110": 0.75, "Mo105–Br108": 2.62}, "bonded_neighbours_Å": {"Mo105": "O106 1.68, O107 1.78, O103 1.78, O100 2.11, Br108 2.62", "Br108": "Mo105 2.62", "H109": "H110 0.75", "H110": "H109 0.75"}, "bader_charges_e": {"Mo105": 2.63, "Br108": -0.59, "H109": 0.01, "H110": -0.01, "sum over the atoms from the gas": 0.0}, "gap_eV": {"r²SCAN+rVV10": 2.81, "HSE06-D3(BJ)": 3.84}, "dipole_e_Å": -0.24}, {"state": "the saddle", "is": "a saddle", "energy_eV": 1.08, "lengths_Å": {"H110–Br108": 1.73, "Mo105–H109": 1.86, "H109–H110": 0.96, "Mo105–Br108": 3.64}, "angles_deg": {"H109–H110–Br108": 179, "Mo105–Br108–H110": 30, "H110–H109–Mo105": 106, "Br108–Mo105–H109": 45}, "imaginary_wavenumber_per_cm": 57, "bonded_neighbours_Å": {"Mo105": "O106 1.69, O107 1.76, O103 1.79, O100 2.23, H109 1.86", "Br108": "H110 1.73", "H109": "H110 0.96, Mo105 1.86", "H110": "H109 0.96, Br108 1.73"}, "bader_charges_e": {"Mo105": 2.59, "Br108": -0.47, "H109": -0.29, "H110": 0.23}, "gap_eV": {"r²SCAN+rVV10": 2.58, "HSE06-D3(BJ)": 3.59}, "dipole_e_Å": -0.3}, {"state": "the path's end", "is": "a minimum", "energy_eV": 1.02, "lengths_Å": {"H110–Br108": 1.62, "Mo105–H109": 1.83, "H109–H110": 1.02, "Mo105–Br108": 4.28}, "bonded_neighbours_Å": {"Mo105": "O106 1.68, O103 1.78, O107 1.80, O100 2.12, H109 1.83", "Br108": "H110 1.62", "H109": "Mo105 1.83", "H110": "Br108 1.62"}, "bader_charges_e": {"Mo105": 2.58, "Br108": -0.41, "H109": -0.33, "H110": 0.24}, "gap_eV": {"r²SCAN+rVV10": 2.85, "HSE06-D3(BJ)": 3.89}, "dipole_e_Å": -0.33}, {"state": "the surface after the step", "is": "a minimum", "lengths_Å": {"Mo105–H109": 1.76}, "bonded_neighbours_Å": {"Mo105": "O106 1.68, O103 1.79, O107 1.83, O100 2.13, H109 1.76", "H109": "Mo105 1.76"}, "bader_charges_e": {"Mo105": 2.56, "H109": -0.38}, "gap_eV": {"r²SCAN+rVV10": 3.04, "HSE06-D3(BJ)": 4.14}, "band_edges_from_the_vacuum_eV": {"r²SCAN+rVV10": {"highest_filled": -6.53, "lowest_empty": -3.49}, "HSE06-D3(BJ)": {"highest_filled": -7.23, "lowest_empty": -3.09}}, "dipole_e_Å": -0.11}, {"state": "the leaving gas", "is": "a molecule of HBr", "lengths_Å": {"H110–Br108": 1.42}, "bonded_neighbours_Å": {"Br108": "H110 1.42", "H110": "Br108 1.42"}, "bader_charges_e": {"Br108": -0.13, "H110": 0.13}, "homo_lumo_gap_eV": {"r²SCAN+rVV10": 6.8, "HSE06-D3(BJ)": 7.31}}], "vibrations_at_its_top": {"method": "r²SCAN+rVV10, harmonic, with imaginary wavenumbers written as negative", "moving_atoms": "H2Br", "zero_point_energy_less_the_reactants_eV": 0.11, "wavenumbers_per_cm": [1778, 1546, 955, 929, 637, 585, 66, 51, -33]}, "positions_Å": {"the saddle": "O100 6.34 -2.98 16.74; O103 5.43 -5.29 18.42; Mo105 6.77 -4.12 18.61; O106 7.33 -4.30 20.19; O107 8.13 -4.58 17.59; Br108 3.86 -2.11 19.48; H109 6.51 -2.35 19.11; H110 5.56 -2.26 19.25", "the surface after the step": "O100 6.24 -2.82 16.57; O103 5.35 -5.38 18.50; Mo105 6.32 -3.87 18.42; O106 6.80 -3.30 19.92; O107 7.89 -4.23 17.54; H109 4.91 -2.82 18.41"}}, {"sort": "transfer of its hydrogen to the fragment's O", "equation": "MoO₂Br* + H₂ → MoHOBr(OH)*", "reacting_bonds": {"where_the_path's_search_began": "at the grafted Mo, with the molecule's hydrogen going straight to the O", "bonds_to_form": ["H110–O107", "Mo105–H109"], "bonds_to_break": ["H109–H110"]}, "outcome": "One saddle was found on the path.", "values": [{"quantity": "barrier, from the bound molecule to the highest saddle", "eV": {"r²SCAN+rVV10": 1.48, "HSE06-D3(BJ)": 1.57, "optB88-vdW": 1.53, "rev-vdW-DF2": 1.46, "ωB97M-V": 1.55}, "agreement": "The slab's 5 methods with dispersion span 0.11 eV, or 7% of r²SCAN+rVV10's value."}, {"quantity": "energy of the highest saddle, from the reactants apart", "eV": {"r²SCAN+rVV10": 1.34, "HSE06-D3(BJ)": 1.42, "optB88-vdW": 1.39, "rev-vdW-DF2": 1.35, "ωB97M-V": 1.4}, "agreement": "The slab's 5 methods with dispersion agree on the sign, and span 0.08 eV, or 6% of r²SCAN+rVV10's value."}, {"quantity": "reaction energy with all the products on the surface, from the reactants apart", "eV": {"r²SCAN+rVV10": 0.5, "HSE06-D3(BJ)": 0.42, "optB88-vdW": 0.53, "rev-vdW-DF2": 0.55, "ωB97M-V": 0.31}, "agreement": "The slab's 5 methods with dispersion agree on the sign, and span 0.24 eV, or 48% of r²SCAN+rVV10's value."}], "notes": ["HSE06-D3(BJ)'s values are less sure, since the program warned of the path's end (dispersion reference change)."], "states": [{"state": "the saddle", "is": "a saddle", "energy_eV": 1.34, "lengths_Å": {"H110–O107": 1.19, "Mo105–H109": 1.93, "H109–H110": 1.12}, "angles_deg": {"H109–H110–O107": 142, "H110–H109–Mo105": 74}, "imaginary_wavenumber_per_cm": 1431, "bonded_neighbours_Å": {"Mo105": "O106 1.67, O103 1.79, O107 1.92, O100 2.33, H109 1.93, H110 1.95, Br108 2.52", "O107": "H110 1.19, Mo105 1.92, Hf71 2.25", "H109": "Mo105 1.93", "H110": "O107 1.19, Mo105 1.95"}, "bader_charges_e": {"Mo105": 2.58, "O107": -1.09, "H109": -0.39, "H110": 0.43, "sum over the atoms from the gas": 0.04}, "gap_eV": {"r²SCAN+rVV10": 2.19, "HSE06-D3(BJ)": 3.25}, "dipole_e_Å": -0.17}, {"state": "the path's end", "is": "a minimum", "energy_eV": 0.5, "lengths_Å": {"H110–O107": 0.96, "Mo105–H109": 1.74, "H109–H110": 2.43}, "bonded_neighbours_Å": {"Mo105": "O106 1.67, O103 1.82, O107 2.02, O100 2.41, H109 1.74, Br108 2.47", "O107": "H110 0.96, Mo105 2.02, Hf71 2.24", "H109": "Mo105 1.74", "H110": "O107 0.96"}, "bader_charges_e": {"Mo105": 2.5, "O107": -1.19, "H109": -0.35, "H110": 0.61, "sum over the atoms from the gas": 0.26}, "gap_eV": {"r²SCAN+rVV10": 2.08, "HSE06-D3(BJ)": 3.15}, "dipole_e_Å": -0.08}]}], "other_sorts_that_were_searched": [{"sort": "addition of its H–H to the fragment's oxygen", "equation": "MoO₂Br* + H₂ → (MoO₂Br·H₂)*, with its H–H bond parted", "outcome": "The potential ranked it behind those above, so DFT didn't follow it."}], "rates": {"about": "Rates are by transition-state theory, from each named method's energies on r²SCAN+rVV10's structures, with a value for each temperature. The spread is the range of the methods' logarithms. rev-vdW-DF2 and optB88-vdW are close kin, so their agreement shows little. Gases are ideal, with their translation, rigid rotation, symmetry number and spin. Calculated vibrations are r²SCAN+rVV10's harmonic ones, of the whole molecule and of the surface's light atoms that it engages. A small imaginary one counts as real, and any under 50 cm⁻¹ is raised to that. Estimated vibrations come from a rule of ours, which turns a gas's rigid motions into soft vibrations and is fitted to calculated ones, so their prefactors are only typical ones. On 919 calculated states, most of them outside that fit, it misses the free energy's thermal part by 12% on average (about 13-fold in a rate at 280 °C), and by far more with bulky ligands, so it's shifted to match a like calculated state where there is one. Where H₂ meets a precursor's fragment, the estimate for a top or an added product is instead the median of the like calculated ones, which misses those by 7% on average. Every site is taken to cover 0.2 nm², to match the calculated one, to ignore its neighbours and to trap each molecule that strikes it while it's empty. Desorption follows from that by detailed balance. “At once” marks a constant over kT/h, about 10¹³ s⁻¹, where this theory fails and no spread is given. A reaction's rate is how fast an unreacted site is converted for good, if that were its only reaction. A product can fall back until its by-product leaves, or until a further step uses it up, which is assumed to take a second. Only the time that a site spends unreacted is counted, so a rate can exceed that step's. The rate includes the wait for a molecule, so it can't exceed the collisions, and methods that all reach that limit may still differ on the barrier. Tunnelling, other conformers and a weakly bound molecule's free gliding are left out, so the spread isn't the whole error. These are single steps on an ideal face, and not rates of growth.", "celsius": [150, 250, 350, 450], "gas_pressure_Pa": 10, "log10_collisions_with_a_site_per_second": [5.3, 5.2, 5.2, 5.1], "the_whole_molecule": {"vibrations": "calculated", "entropy_of_adsorption_J_per_mol_K_at_250_C_and_1_bar": -78, "desorption": {"log10_prefactor_per_second_at_250_C": 13.1, "arrhenius_activation_energy_eV_at_250_C": {"r²SCAN+rVV10": 0.04, "rev-vdW-DF2": 0.02, "optB88-vdW": 0.05, "HSE06-D3(BJ)": 0.06, "ωB97M-V": 0.06}, "log10_rate_constant_per_second": {"r²SCAN+rVV10": [12.6, 12.7, 12.7, 12.7], "rev-vdW-DF2": [12.8, 12.9, 12.9, 12.9], "optB88-vdW": [12.4, 12.5, 12.6, 12.7], "HSE06-D3(BJ)": [12.3, 12.5, 12.6, 12.6], "ωB97M-V": [12.3, 12.4, 12.5, 12.6], "spread": [0.5, 0.5, 0.4, 0.3]}}, "log10_share_of_sites_taken_if_it_did_not_react": {"r²SCAN+rVV10": [-7.3, -7.5, -7.5, -7.6], "rev-vdW-DF2": [-7.6, -7.7, -7.7, -7.8], "optB88-vdW": [-7.2, -7.3, -7.4, -7.5], "HSE06-D3(BJ)": [-7.1, -7.3, -7.4, -7.5], "ωB97M-V": [-7.0, -7.2, -7.4, -7.4], "spread": [0.6, 0.5, 0.3, 0.4]}}, "reactions": [{"equation": "MoO₂Br* + H₂ → MoHO₂* + HBr", "vibrations": "calculated", "over_its_transition_state_from_the_bound_molecule": {"log10_prefactor_per_second_at_250_C": 10.2, "arrhenius_activation_energy_eV_at_250_C": {"r²SCAN+rVV10": 1.16, "rev-vdW-DF2": 1.08, "optB88-vdW": 1.14, "HSE06-D3(BJ)": 1.18, "ωB97M-V": 1.42}, "log10_rate_constant_per_second": {"r²SCAN+rVV10": [-3.7, -1.1, 0.7, 2.0], "rev-vdW-DF2": [-2.7, -0.2, 1.4, 2.6], "optB88-vdW": [-3.4, -0.8, 0.9, 2.2], "HSE06-D3(BJ)": [-3.9, -1.2, 0.6, 1.9], "ωB97M-V": [-6.8, -3.5, -1.3, 0.2], "spread": [4.1, 3.3, 2.7, 2.4]}}, "log10_reverse_rate_constant_per_second": {"r²SCAN+rVV10": [11.4, 11.6, 11.7, 11.7], "rev-vdW-DF2": [11.4, 11.5, 11.6, 11.7], "optB88-vdW": [11.4, 11.6, 11.7, 11.8], "HSE06-D3(BJ)": [10.9, 11.2, 11.3, 11.5], "ωB97M-V": [11.5, 11.6, 11.7, 11.8], "spread": [0.6, 0.4, 0.4, 0.3]}, "desorption_of_its_by_product": {"log10_prefactor_per_second_at_250_C": 15.3, "arrhenius_activation_energy_eV_at_250_C": {"r²SCAN+rVV10": 0.41, "rev-vdW-DF2": 0.36, "optB88-vdW": 0.41, "HSE06-D3(BJ)": 0.38}, "log10_rate_constant_per_second": {"r²SCAN+rVV10": [10.3, 11.3, 11.9, 12.4], "rev-vdW-DF2": [10.9, 11.8, 12.3, 12.7], "optB88-vdW": [10.4, 11.3, 11.9, 12.4], "HSE06-D3(BJ)": [10.8, 11.6, 12.2, 12.6], "ωB97M-V": ["at once", "at once", "at once", "at once"]}}, "log10_chance_that_a_colliding_molecule_reacts_before_it_leaves": {"r²SCAN+rVV10": [-17.4, -14.2, -12.2, -10.8], "rev-vdW-DF2": [-16.1, -13.3, -11.6, -10.3], "optB88-vdW": [-16.9, -13.8, -11.9, -10.5], "HSE06-D3(BJ)": [-16.6, -13.8, -12.0, -10.7], "ωB97M-V": [-19.0, -16.0, -13.9, -12.3], "spread": [2.9, 2.7, 2.3, 2.0]}, "log10_rate_per_site_per_second_if_it_were_the_only_reaction": {"r²SCAN+rVV10": [-12.1, -9.0, -7.0, -5.7], "rev-vdW-DF2": [-10.8, -8.1, -6.4, -5.2], "optB88-vdW": [-11.7, -8.6, -6.7, -5.4], "HSE06-D3(BJ)": [-11.3, -8.6, -6.8, -5.6], "ωB97M-V": [-13.8, -10.7, -8.7, -7.2], "spread": [3.0, 2.6, 2.3, 2.0]}}, {"equation": "MoO₂Br* + H₂ → MoHOBr(OH)*", "note": "By r²SCAN+rVV10 at 150 °C its product mostly falls back, so its rate rests on the assumed further step, and would be higher if that is quicker.", "vibrations": "calculated and estimated", "over_its_transition_state_from_the_bound_molecule": {"log10_prefactor_per_second_at_250_C": 10.6, "log10_rate_constant_per_second": {"r²SCAN+rVV10": [-6.6, -3.3, -1.1, 0.5], "rev-vdW-DF2": [-6.5, -3.2, -1.0, 0.6], "optB88-vdW": [-7.3, -3.9, -1.6, 0.1], "HSE06-D3(BJ)": [-7.7, -4.2, -1.9, -0.1], "ωB97M-V": [-7.6, -4.1, -1.7, 0.0], "spread": [1.2, 1.0, 0.9, 0.7]}}, "log10_rate_per_site_per_second_if_it_were_the_only_reaction": {"r²SCAN+rVV10": [-18.3, -16.8, -15.8, -15.1], "rev-vdW-DF2": [-18.8, -17.2, -16.2, -15.4], "optB88-vdW": [-18.6, -17.1, -16.1, -15.3], "HSE06-D3(BJ)": [-17.2, -16.0, -15.1, -14.5], "ωB97M-V": [-16.0, -14.9, -14.2, -13.7], "spread": [2.8, 2.3, 2.0, 1.7]}}]}, "notes_on_the_results": {"doubts": ["The fragment is taken as given. By r²SCAN+rVV10 at 250 °C and 10 Pa it forms at 10^4.1 s⁻¹ for each site.", "D3's coefficients for Mo switch near these structures, by a step of about 0.08 eV for each such atom, so HSE06-D3(BJ)'s values are less sure."]}, "run_times": ["r²SCAN+rVV10 relaxation, with the learned potential PET-MAD choosing the steps, 9 runs (108 to 110 atoms): 57 to 229 s each on 16 vCPUs (AMD EPYC, Intel Xeon).", "r²SCAN+rVV10 single point, with a search for lower electronic states, 15 runs (108 to 110 atoms): 93 to 734 s each on 16 vCPUs (AMD EPYC, Intel Xeon).", "r²SCAN+rVV10 relaxation of a molecule in the DFT code, with the learned potential PET-MAD choosing the steps, 2 runs (2 atoms): 13 to 18 s each on 8 vCPUs (AMD EPYC).", "r²SCAN+rVV10 single point of a molecule in the DFT code, with a search for lower electronic states, 2 runs (2 atoms): 18 s each on 8 vCPUs (AMD EPYC, Intel Xeon).", "search for the step's paths with the learned potential PET-MAD and D3(BJ), 3 runs (110 atoms): 1,398 to 3,223 s each on 16 vCPUs (AMD EPYC, Intel Xeon).", "first guesses at the step's saddles with the learned potential PET-MAD and D3(BJ), 3 runs (110 atoms): 200 to 407 s each on 16 vCPUs (AMD EPYC, Intel Xeon).", "searches for saddles and their ends with a learned potential, and not DFT, 9 runs (110 atoms): 4 to 133 s each on one shared H100.", "turning groups about their bonds, with no energies, 3 runs: 2 s each on 4 vCPUs (Intel Xeon).", "checks of the proposed structures with the learned potential PET-MAD and D3(BJ), 3 runs (110 atoms): 148 to 208 s each on 8 vCPUs (AMD EPYC).", "r²SCAN+rVV10 search for saddles and their ends in the DFT code, with the learned potential PET-MAD choosing the steps, 2 runs (110 atoms): 891 to 1,464 s each on 32 vCPUs (AMD EPYC, Intel Xeon).", "anneals by molecular dynamics, and relaxations with a learned potential, and not DFT, 2 runs (108 to 110 atoms): 44 to 66 s each on one shared H100.", "rev-vdW-DF2 single point of a molecule in the DFT code, with a search for lower electronic states, 2 runs (2 atoms): 10 to 15 s each on 8 vCPUs (AMD EPYC, Intel Xeon).", "optB88-vdW single point of a molecule in the DFT code, with a search for lower electronic states, 2 runs (2 atoms): 10 to 50 s each on 8 vCPUs (AMD EPYC, Intel Xeon).", "HSE06-D3(BJ) single point of a molecule in the DFT code, with a search for lower electronic states, 2 runs (2 atoms): 9 to 15 s each on 8 vCPUs (AMD EPYC, Intel Xeon).", "ωB97M-V single point of a molecule in the DFT code, with a search for lower electronic states, 2 runs (2 atoms): 25 to 44 s each on 8 vCPUs (AMD EPYC, Intel Xeon).", "rev-vdW-DF2 single point, with a search for lower electronic states (108 atoms): 114 s on 16 vCPUs (Intel Xeon).", "optB88-vdW single point, with a search for lower electronic states (108 atoms): 98 s on 16 vCPUs (AMD EPYC).", "HSE06-D3(BJ) single point, with a search for lower electronic states (108 atoms): 530 s on 16 vCPUs (AMD EPYC).", "ωB97M-V single point, with a search for lower electronic states (108 atoms): 2,479 s on 16 vCPUs (AMD EPYC).", "rev-vdW-DF2 single points on 4 structures in the DFT code, with a search for lower electronic states (110 atoms): 475 s on 16 vCPUs (Intel Xeon).", "optB88-vdW single points on 4 structures in the DFT code, with a search for lower electronic states (110 atoms): 509 s on 16 vCPUs (Intel Xeon).", "HSE06-D3(BJ) single points on 4 structures in the DFT code, with a search for lower electronic states (110 atoms): 4,018 s on 16 vCPUs (Intel Xeon).", "ωB97M-V single points on 4 structures in the DFT code, with a search for lower electronic states (110 atoms): 20,976 s on 16 vCPUs (Intel Xeon).", "rev-vdW-DF2 single points on 3 structures in the DFT code, with a search for lower electronic states (110 atoms): 187 s on 16 vCPUs (AMD EPYC).", "optB88-vdW single points on 3 structures in the DFT code, with a search for lower electronic states (110 atoms): 191 s on 16 vCPUs (AMD EPYC).", "HSE06-D3(BJ) single points on 3 structures in the DFT code, with a search for lower electronic states (110 atoms): 1,542 s on 16 vCPUs (AMD EPYC).", "ωB97M-V single points on 3 structures in the DFT code, with a search for lower electronic states (110 atoms): 7,081 s on 16 vCPUs (AMD EPYC).", "r²SCAN+rVV10 force constants by finite differences in the DFT code, 5 runs (108 to 110 atoms): 82 to 742 s each on 16 vCPUs (AMD EPYC, Intel Xeon).", "r²SCAN+rVV10 force constants by finite differences in the DFT code, 2 runs (2 atoms): 25 to 35 s each on 8 vCPUs (AMD EPYC)."]}